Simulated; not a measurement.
{"series": "Wet etching of Si(SiH₃)₃–Br, with 4 further water molecules", "what_changes": "the etchant", "about": "These values are gathered from the members' own records, and the series may have further members that aren't given here. A pair of members is compared in the methods that have both. The methods disagree on it if two put it in opposite orders, each by more than any stated margin, and it's otherwise too close to tell if one is within that margin. Signs are counted likewise. A percentage is null where the mean size is within the margin. Agreement between methods doesn't show that they're right.", "quantities": [{"quantity": "the free-energy barrier at 25 °C, in kJ/mol, as the largest rise from the separate reactants, their complex or an intermediate", "methods_and_checks": ["Each cluster is a free molecule, whose name gives the bond that breaks after a dash, or as atoms 1 and 2 of its SMILES, and one step's rate isn't a film's etch rate. The functionals' values are def2-TZVPD single points by PySCF 2.15.1, in SMD water unless another continuum is named, on B3LYP-D4's structures, which a learned potential proposed, and with B3LYP-D4's vibrations. Any CCSD(T) is Psi4 1.11's DLPNO, with MP2's correction to the basis limit and ωB97M-V's solvation. The separate reactants are the cluster alone, and the etchant with its waters, each at 1 mol/L but for water, which is pure. Every method's barrier is along the path whose top is the lowest found by ωB97M-V, though it may start from a minimum beside that path, and every method's highest free energy is on that same path, which needn't be the lowest by the other methods. These calculations missed their check against measurements. ωB97M-V's barriers are 13 kJ/mol (17%) off on average for molecules in water, and order 49 of 53 clearly different pairs rightly, but its differences are about as far off as the measured ones are large. Against films' etch rates it's 27 kJ/mol (30%) off for Si, Ge and their compounds, and 44 (54%) too low for metals' oxides. It orders only 24 of 35 clear pairs of films rightly, and wrongly makes nitride faster than silica in dilute HF, and Ge slower than Si in H₂O₂.", {"for": ["OH⁻", "H₃O⁺ (hydrolysis)"], "about": "Water's own path also runs in such a bath, so a barrier above water's doesn't mean that this etchant slows the step."}, {"for": ["H₃O⁺ (hydrolysis)"], "about": "H₃O⁺ has to stay beside the bond, and one of its own few waters attacks, so its barrier is probably higher than in a bath. "}], "members": [{"member": "water", "note": "Associative. Its record lists a doubt.", "ωB97M-V": 32.3, "PBE0-D3(BJ)": 39.7, "r²SCAN-D4": 37.9, "LC-ωPBE-D3(BJ)": 35.8, "ωB97M-V in C-PCM": 43.1}, {"member": "OH⁻", "note": "Direct. Its record lists a doubt.", "ωB97M-V": 36.9, "PBE0-D3(BJ)": 39.3, "r²SCAN-D4": 37.2, "LC-ωPBE-D3(BJ)": 40.7, "ωB97M-V in C-PCM": 33.5}, {"member": "H₃O⁺ (hydrolysis)", "note": "Associative. Its record lists a doubt.", "PBE0-D3(BJ)": 51.2, "r²SCAN-D4": 53.4, "LC-ωPBE-D3(BJ)": 48.9, "ωB97M-V in C-PCM": 64.9}, {"member": "HF", "note": "Associative. Its record lists a doubt.", "ωB97M-V": 29.7, "PBE0-D3(BJ)": 35.5, "r²SCAN-D4": 33.2, "LC-ωPBE-D3(BJ)": 32.6, "ωB97M-V in C-PCM": 36.8}, {"member": "F⁻", "note": "Associative. Its record lists a doubt.", "ωB97M-V": 39.6, "r²SCAN-D4": 41.0, "LC-ωPBE-D3(BJ)": 45.2, "ωB97M-V in C-PCM": 45.4}, {"member": "HF₂⁻", "note": "Associative. Its record lists a doubt.", "ωB97M-V": 24.3, "PBE0-D3(BJ)": 32.3, "r²SCAN-D4": 27.3, "LC-ωPBE-D3(BJ)": 33.5, "ωB97M-V in C-PCM": 24.3}]}, {"quantity": "the path's highest free energy above the separate reactants at 25 °C, in kJ/mol", "methods_and_checks": ["Each cluster is a free molecule, whose name gives the bond that breaks after a dash, or as atoms 1 and 2 of its SMILES, and one step's rate isn't a film's etch rate. The functionals' values are def2-TZVPD single points by PySCF 2.15.1, in SMD water unless another continuum is named, on B3LYP-D4's structures, which a learned potential proposed, and with B3LYP-D4's vibrations. Any CCSD(T) is Psi4 1.11's DLPNO, with MP2's correction to the basis limit and ωB97M-V's solvation. The separate reactants are the cluster alone, and the etchant with its waters, each at 1 mol/L but for water, which is pure. Every method's barrier is along the path whose top is the lowest found by ωB97M-V, though it may start from a minimum beside that path, and every method's highest free energy is on that same path, which needn't be the lowest by the other methods. These calculations missed their check against measurements. ωB97M-V's barriers are 13 kJ/mol (17%) off on average for molecules in water, and order 49 of 53 clearly different pairs rightly, but its differences are about as far off as the measured ones are large. Against films' etch rates it's 27 kJ/mol (30%) off for Si, Ge and their compounds, and 44 (54%) too low for metals' oxides. It orders only 24 of 35 clear pairs of films rightly, and wrongly makes nitride faster than silica in dilute HF, and Ge slower than Si in H₂O₂.", {"for": ["OH⁻", "H₃O⁺ (hydrolysis)"], "about": "Water's own path also runs in such a bath, so a barrier above water's doesn't mean that this etchant slows the step."}, {"for": ["H₃O⁺ (hydrolysis)"], "about": "H₃O⁺ has to stay beside the bond, and one of its own few waters attacks, so its barrier is probably higher than in a bath. "}], "members": [{"member": "water", "ωB97M-V": 32.3, "PBE0-D3(BJ)": 39.7, "r²SCAN-D4": 37.9, "LC-ωPBE-D3(BJ)": 35.8, "ωB97M-V in C-PCM": 43.1}, {"member": "OH⁻", "ωB97M-V": 36.9, "PBE0-D3(BJ)": 39.3, "r²SCAN-D4": 37.2, "LC-ωPBE-D3(BJ)": 40.7, "ωB97M-V in C-PCM": 33.5}, {"member": "H₃O⁺ (hydrolysis)", "PBE0-D3(BJ)": 51.2, "r²SCAN-D4": 53.4, "LC-ωPBE-D3(BJ)": 48.9, "ωB97M-V in C-PCM": 64.9}, {"member": "HF", "ωB97M-V": 29.7, "PBE0-D3(BJ)": 35.5, "r²SCAN-D4": 33.2, "LC-ωPBE-D3(BJ)": 32.6, "ωB97M-V in C-PCM": 36.8}, {"member": "F⁻", "ωB97M-V": 39.6, "r²SCAN-D4": 41.0, "LC-ωPBE-D3(BJ)": 45.2, "ωB97M-V in C-PCM": 45.4}, {"member": "HF₂⁻", "ωB97M-V": 24.3, "PBE0-D3(BJ)": 32.3, "r²SCAN-D4": 27.3, "LC-ωPBE-D3(BJ)": 33.5, "ωB97M-V in C-PCM": 24.3}]}, {"quantity": "the free energy of the whole reaction with the neutral reagent, between separate molecules with no explicit water at 25 °C, in kJ/mol", "methods_and_checks": ["Each cluster is a free molecule, whose name gives the bond that breaks after a dash, or as atoms 1 and 2 of its SMILES, and one step's rate isn't a film's etch rate. The functionals' values are def2-TZVPD single points by PySCF 2.15.1, in SMD water unless another continuum is named, on B3LYP-D4's structures, which a learned potential proposed, and with B3LYP-D4's vibrations. Any CCSD(T) is Psi4 1.11's DLPNO, with MP2's correction to the basis limit and ωB97M-V's solvation. The separate reactants are the cluster alone, and the etchant with its waters, each at 1 mol/L but for water, which is pure.", "Against eight measured equilibria, ωB97M-V's net reactions are 28 kJ/mol (109%) too favourable for the four in which HF replaces a borate's OH, and 6 (47%) off on average for the rest.", {"for": ["HF"], "about": "Against the NBS tables (Wagman et al., J. Phys. Chem. Ref. Data 11, Suppl. 2, 1982), ωB97M-V in SMD hydrates a lone HF 14 kJ/mol (43%) too weakly, and a water 4 kJ/mol (16%) too strongly, which by itself makes the side with HF too high."}], "members": [{"member": "water", "ωB97M-V": 26.5, "PBE0-D3(BJ)": 33.8, "r²SCAN-D4": 24.9, "LC-ωPBE-D3(BJ)": 29.1, "CCSD(T)": 30.1, "ωB97M-V in C-PCM": 20.0}, {"member": "HF", "ωB97M-V": -4.9, "PBE0-D3(BJ)": 5.1, "r²SCAN-D4": -7.2, "LC-ωPBE-D3(BJ)": -0.6, "CCSD(T)": -0.7, "ωB97M-V in C-PCM": -8.6}], "agreement": {"margin": 4.0, "all methods": {"on_each_member's_sign": {"agree": 1, "disagree": 1}, "on_each_pair's_order": {"agree": 1, "disagree": 0}}, "PBE0-D3(BJ) against ωB97M-V": {"on_each_member's_sign": {"agree": 1, "disagree": 1}, "on_each_pair's_order": {"agree": 1, "disagree": 0}, "mean_difference": 8.65, "mean_absolute_difference_as_percent_of_the_mean_size": 55.1, "mean_absolute_difference_in_changes_between_members_as_percent_of_their_mean_size": 8.6}, "r²SCAN-D4 against ωB97M-V": {"on_each_member's_sign": {"agree": 2, "disagree": 0}, "on_each_pair's_order": {"agree": 1, "disagree": 0}, "mean_difference": -1.95, "mean_absolute_difference_as_percent_of_the_mean_size": 12.4, "mean_absolute_difference_in_changes_between_members_as_percent_of_their_mean_size": 2.2}, "LC-ωPBE-D3(BJ) against ωB97M-V": {"on_each_member's_sign": {"agree": 1, "disagree": 0, "too_close_to_tell": 1}, "on_each_pair's_order": {"agree": 1, "disagree": 0}, "mean_difference": 3.45, "mean_absolute_difference_as_percent_of_the_mean_size": 22.0, "mean_absolute_difference_in_changes_between_members_as_percent_of_their_mean_size": 5.4}, "CCSD(T) against ωB97M-V": {"on_each_member's_sign": {"agree": 1, "disagree": 0, "too_close_to_tell": 1}, "on_each_pair's_order": {"agree": 1, "disagree": 0}, "mean_difference": 3.9, "mean_absolute_difference_as_percent_of_the_mean_size": 24.8, "mean_absolute_difference_in_changes_between_members_as_percent_of_their_mean_size": 1.9}, "ωB97M-V in C-PCM against ωB97M-V": {"on_each_member's_sign": {"agree": 2, "disagree": 0}, "on_each_pair's_order": {"agree": 1, "disagree": 0}, "mean_difference": -5.1, "mean_absolute_difference_as_percent_of_the_mean_size": 32.5, "mean_absolute_difference_in_changes_between_members_as_percent_of_their_mean_size": 8.9}}}]}